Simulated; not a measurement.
{"formula": "CrFe5", "space_group": "Cmmm", "property": "Bader charges", "method": {"name": "r²SCAN, with Bader's analysis of the density", "program": "our DFT code", "known_error": "In our tests on over 100 crystals, our DFT code's and VASP's mean charges of an element differed by 0.01 e in the median, and by about 0.3 e at most, in perchlorates, where our DFT code's match a calculation with all the electrons."}, "notes": ["Sites are numbered by element in the order of the structure's list, and are given only where an element's atoms differ by 0.05 e or more.", "A Bader charge is not an oxidation state: in a salt it's usually smaller, and in an alloy it also counts how the atoms share the space.", "Our own script averages the atoms' charges, and gives any maximum of the density on a bond between two like atoms of a non-metal or metalloid to those atoms.", "Electrons between the atoms, as in an electride, count as an atom's unless the density has a maximum there.", "The remaining notes are on the crystal's structure and ground state.", "r²SCAN puts the magnetic metals Cr, Fe and Co too low in energy beside many of their compounds, so one that has been made can seem unstable, most of all where that element is among its competing phases.", "r²SCAN can give a metal moments that are too large, or that the real one lacks, and can choose the wrong order."], "caution": "The crystal's structure or ground state is in some doubt; see the notes after the results.", "structure": {"cell": {"a": 2.904, "b": 12.08, "c": 4.025}, "sites": [["Cr", "2a", 0, 0, 0], ["Fe", "2c", 0.5, 0, 0.5], ["Fe", "4i", 0, 0.3323, 0], ["Fe", "4j", 0, 0.1668, 0.5]], "relaxed_in": "r²SCAN", "starting_structure": "a calculated one from the Alexandria database"}, "values": {"mean_charges_e": {"Cr": 0.42, "Fe": -0.08}, "charges_of_unlike_sites_e": {"Fe1": -0.2, "Fe2": -0.08, "Fe3": -0.03}, "mean_basin_volumes_Å3": {"Cr": 11.2, "Fe": 11.9}}, "ground_state": {"method": "r²SCAN", "program": "our DFT code", "energy_above_hull_meV_per_atom": 68, "magnetic_order": "ferrimagnetic"}, "notes_on_the_results": {"notes": ["The remaining notes are on the crystal's structure and ground state.", "The crystal's relaxation moved far from the starting structure.", "The crystal's relaxation began in space group Amm2 with 6 atoms in the primitive cell, and ended within 0.03 Å of the higher symmetry of space group Cmmm."]}, "run_times": {"this_property": ["Our DFT code, r²SCAN single point with Bader charges (6 atoms, 1,296 k-points, spin-polarised): 2.0 min on 4 vCPUs (Intel Xeon)."]}}